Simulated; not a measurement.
{"formula": "Ca6InAl2", "space_group": "Immm", "property": "electric field gradients and quadrupole couplings", "method": {"name": "r²SCAN", "program": "dft", "known_error": "These runs use the DFT code's usual PAW data, as the ground state did."}, "notes": ["The gradients are for atoms at rest. Vzz is the tensor's principal value of largest size. A coupling is the size of eQVzz/h, for the isotope's tabulated quadrupole moment Q (Stone, IAEA, INDC(NDS)-0833, 2021). A site's number counts its element's sites in the structure's order.", "Spin–orbit coupling is left out, which can move the gradients at and beside In. In our tests it moved some heavy elements' by next to nothing, and Bi's in Bi₂Se₃ by over half.", "The gradients are those of the magnetic state, whose order, uneven filling of the orbitals or slight distortion can give a site a gradient or an asymmetry that the structure's symmetry forbids. Where it makes a site's atoms differ, the largest is given. An NQR line leaves out the hyperfine field of that order, which would split it."], "caution": "Some of these results are doubtful; see the notes after them.", "values": {"sites": {"Ca1": {"Vzz_1e21_V_per_m2": 1.14, "asymmetry": 0.98, "isotope": "43Ca", "quadrupole_coupling_size_MHz": 1.12, "highest_NQR_line_MHz": 0.216}, "Ca2": {"Vzz_1e21_V_per_m2": 2.87, "asymmetry": 0.63, "isotope": "43Ca", "quadrupole_coupling_size_MHz": 2.83, "highest_NQR_line_MHz": 0.581}, "Ca3": {"Vzz_1e21_V_per_m2": -2.66, "asymmetry": 0.27, "isotope": "43Ca", "quadrupole_coupling_size_MHz": 2.63, "highest_NQR_line_MHz": 0.559}, "In1": {"Vzz_1e21_V_per_m2": 15.4, "asymmetry": 0.25, "isotope": "115In", "quadrupole_coupling_size_MHz": 288, "highest_NQR_line_MHz": 47.8}, "In2": {"Vzz_1e21_V_per_m2": -5.92, "asymmetry": 0.58, "isotope": "115In", "quadrupole_coupling_size_MHz": 110, "highest_NQR_line_MHz": 17.9}, "Al1": {"Vzz_1e21_V_per_m2": -2.28, "asymmetry": 0.29, "Vzz_axis": "along b", "isotope": "27Al", "quadrupole_coupling_size_MHz": 8.07, "highest_NQR_line_MHz": 2.38}, "Al2": {"Vzz_1e21_V_per_m2": 0.88, "asymmetry": 0.03, "Vzz_axis": "along a", "isotope": "27Al", "quadrupole_coupling_size_MHz": 3.13, "highest_NQR_line_MHz": 0.938}}}, "structure": {"cell": {"a": 10.152, "b": 10.374, "c": 11.042}, "sites": [["Ca", "8l", 0, 0.2914, 0.3292], ["Ca", "8m", 0.1965, 0, 0.2487], ["Ca", "8n", 0.1811, 0.2731, 0], ["In", "2a", 0, 0, 0], ["In", "2c", 0.5, 0.5, 0], ["Al", "4e", 0.3605, 0, 0], ["Al", "4j", 0.5, 0, 0.3819]], "relaxed_in": "r²SCAN", "starting_structure": "a calculated one from the Alexandria database"}, "ground_state": {"method": "r²SCAN", "program": "dft", "energy_above_hull_meV_per_atom": 49, "magnetic_order": "ferromagnetic", "kind_of_order_is_decided_in_this_method": false}, "notes_on_the_results": {"notes": ["By Löwdin's projections in the DFT code, Al1's p orbital along the axis of Vzz holds 1.09 electrons, and the two across it 0.81 each on average; Al2's p orbital along the axis of Vzz holds 0.94 electrons, and the two across it 0.92 each on average. These counts move charge from anions to cations, so they compare only between sites with like neighbours, and to about 0.03 electron. In our tests such counts followed large changes of a gradient, but not always those of about 10%.", "At Ca1, Ca2, Ca3, In1 and In2, a coarser mesh of k-points may change the gradient by up to a quarter, or by 0.04 × 10²¹ V/m² where it is small.", "Where the asymmetry is near 1, Vzz's sign and axis say little.", "The remaining notes are on the crystal's structure and ground state.", "The magnetic order is undecided, since a rougher run with opposed spins, which are slight within the atomic spheres, ended near or below parallel spins and wasn't followed up. DFT often gives a metal weak moments that the real one lacks, so this one's may not be real."]}, "run_times": {"this_property": ["r²SCAN single point with electric field gradients (18 atoms, 7×7×7 k-mesh, spin-polarised): 72 s on 16 vCPUs (Intel Xeon).", "r²SCAN single point with electric field gradients on a coarser k-mesh as a check (18 atoms, 192 k-points, spin-polarised): 1.7 min on 16 vCPUs (Intel Xeon).", "r²SCAN single point, 2 runs (18 atoms, 192 k-points, spin-polarised): 84 to 95 s each on 16 vCPUs (AMD EPYC).", "Together these used 94 vCPU-minutes."]}}